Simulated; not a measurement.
{"formula": "BaSnGe3O9", "space_group": "P-6c2", "property": "electric field gradients and quadrupole couplings", "method": {"name": "r²SCAN", "program": "dft", "known_error": "In our tests on 74 crystals, 83 quadrupole couplings of various elements lay typically 10% from the measured ones, and within 25% four times in five, though small ones can be far off."}, "notes": ["The gradients are for atoms at rest. Vzz is the tensor's principal value of largest size. A coupling is the size of eQVzz/h, for the isotope's tabulated quadrupole moment Q (Stone, IAEA, INDC(NDS)-0833, 2021). A site's number counts its element's sites in the structure's order.", "Spin–orbit coupling is left out, which can move the gradients at and beside Sn. In our tests it moved some heavy elements' by next to nothing, and Bi's in Bi₂Se₃ by over half.", "The remaining notes are on the crystal's structure and ground state.", "The gap in r²SCAN is typically 20 to 30% too narrow, by our tests."], "values": {"sites": {"Ba": {"Vzz_1e21_V_per_m2": 13.9, "asymmetry": 0.0, "isotope": "137Ba", "quadrupole_coupling_size_MHz": 79.4, "highest_NQR_line_MHz": 39.7}, "Sn": {"Vzz_1e21_V_per_m2": -0.76, "asymmetry": 0.0}, "Ge": {"Vzz_1e21_V_per_m2": 7.02, "asymmetry": 0.64, "isotope": "73Ge", "quadrupole_coupling_size_MHz": 33.3, "highest_NQR_line_MHz": 5.36}, "O1": {"Vzz_1e21_V_per_m2": 11.2, "asymmetry": 0.66, "Vzz_axis": "at right angles to c", "isotope": "17O", "quadrupole_coupling_size_MHz": 6.95, "highest_NQR_line_MHz": 1.94}, "O2": {"Vzz_1e21_V_per_m2": 10.3, "asymmetry": 0.62, "Vzz_axis": "towards a neighbouring Ge", "isotope": "17O", "quadrupole_coupling_size_MHz": 6.36, "highest_NQR_line_MHz": 1.79}}}, "structure": {"cell": {"a": 6.927, "c": 10.302}, "sites": [["Ba", "2a", 0, 0, 0], ["Sn", "2c", "1/3", "2/3", 0], ["Ge", "6k", 0.4453, 0.0389, 0.25], ["O", "6k", 0.3979, 0.268, 0.25], ["O", "12l", 0.0989, 0.4092, 0.1091]], "relaxed_in": "r²SCAN", "starting_structure": "a measured one from the Crystallography Open Database"}, "ground_state": {"method": "r²SCAN", "program": "dft", "energy_above_hull_meV_per_atom": 7, "magnetic_order": "none"}, "notes_on_the_results": {"notes": ["By Löwdin's projections, O1's p orbital along the axis of Vzz holds 1.50 electrons, and the two across it 1.79 each on average; O2's p orbital along the axis of Vzz holds 1.52 electrons, and the two across it 1.78 each on average. These counts move charge from anions to cations, so they compare only between sites with like neighbours, and to about 0.03 electron. In our tests such counts followed large changes of a gradient, but not always those of about 10%."]}, "run_times": {"this_property": ["r²SCAN single point with electric field gradients (28 atoms, 144 k-points): 34 s on 4 vCPUs (AMD EPYC).", "r²SCAN single point (28 atoms, 144 k-points): 48 s on 4 vCPUs (AMD EPYC).", "Together these used 5.5 vCPU-minutes."]}}